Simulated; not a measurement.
{"formula": "Cu3SiSe2S2", "space_group": "C2", "property": "relaxed structure and formation energy", "method": {"name": "r²SCAN", "program": "dft", "known_error": "On compounds other than oxides and halides in our tests, it missed measured formation enthalpies by 0.06 eV per atom and volumes by 1.6% on average. Its competing phases and elements may have used any of our builds. Put on one zero, their energies agreed within 0.13 meV per atom in nine of ten, but about one magnetic run in fifty ended in another state."}, "notes": ["A learned potential took the relaxation's first steps, and DFT finished it. No distortion of lower symmetry was looked for, except any that an order of spins or orbitals brings, so the crystal may be unstable against one.", "The hull is built from a list of measured and predicted phases of these elements, in the same method. Most of those were relaxed by a learned potential and then loosely by DFT, which in a few left the potential's cell as it was.", "In our tests the cohesive energies of 22 transition metals missed by 0.4 eV per atom on average, and a compound carries its elements' errors in proportion.", "The states at the Fermi level are averaged over about 0.1 eV.", "A label such as Cu1 counts that element's sites, in the structure's order.", "The formation energy is relative to fcc Cu, diamond Si, trigonal Se and orthorhombic S₈.", "Our list of phases has no other structure of this formula, so none was compared."], "values": {"formation_energy_eV_per_atom": -0.444, "energy_above_hull_meV_per_atom": 4, "cohesive_energy_eV_per_atom": 3.86, "band_gap_eV": 0.0, "states_at_fermi_level_per_eV_per_atom": 0.75, "unenhanced_sommerfeld_coefficient_mJ_per_K2_per_mol_of_atoms": 1.77, "density_g_per_cm3": 4.84, "volume_Å3_per_atom": 18.89, "magnetic_order": "none", "dimensions_of_bonding": 3, "is_polar": true, "nearest_neighbours_Å": {"Si–S": 2.16, "Cu–S": 2.26, "Si–Se": 2.3}, "neighbours": {"Cu1": "2 S at 2.28 Å and 2 Se at 2.41 Å [CuS₂Se₂ tetrahedron, angles 105 to 113°]", "Cu2": "2 S at 2.26 Å and 2 Se at 2.39 and 2.40 Å [CuS₂Se₂ tetrahedron, angles 103 to 117°]", "Si": "2 S at 2.16 Å and 2 Se at 2.30 Å [SiS₂Se₂ tetrahedron]", "Se": "1 Si at 2.30 Å and 3 Cu (1 at 2.39, 1 at 2.40 and 1 at 2.41 Å)", "S": "1 Si at 2.16 Å and 3 Cu (2 at 2.26 and 1 at 2.28 Å)"}, "shortest_distances_of_other_pairs_Å": {"Cu–Cu": 3.56, "Cu–Si": 3.65}, "lowest_mixture_of_other_formulas": [{"formula": "Cu3SiS4", "space_group": "I-42m", "share_of_atoms": 0.5, "formation_energy_eV_per_atom": -0.536, "structure_is_from": "Alexandria"}, {"formula": "Cu3SiSe4", "space_group": "I-42m", "share_of_atoms": 0.5, "formation_energy_eV_per_atom": -0.36, "structure_is_from": "OQMD"}], "energy_above_that_mixture_meV_per_atom": 4}, "structure": {"cell": {"a": 11.892, "b": 5.319, "c": 5.331, "beta": 116.34}, "sites": [["Cu", "2a", 0, 0, 0], ["Cu", "4c", 0.2501, 0.519, 0.2786], ["Si", "2b", 0, 0.5316, 0.5], ["Se", "4c", 0.1252, 0.2774, 0.8677], ["S", "4c", 0.1191, 0.759, 0.3804]], "relaxed_in": "r²SCAN", "before_relaxation": {"source": "a guess, made by putting other elements into another crystal's structure, and relaxing or resizing it with learned potentials", "space_group": "C2", "cell": {"a": 11.907, "b": 5.32, "c": 5.328, "beta": 116.21}, "sites": [["Cu", "2a", 0, 0, 0], ["Cu", "4c", 0.2496, 0.5263, 0.2781], ["Si", "2b", 0, 0.5344, 0.5], ["Se", "4c", 0.1243, 0.2817, 0.8687], ["S", "4c", 0.1192, 0.764, 0.383]]}}, "notes_on_the_results": {"notes": ["Through its 2 Se and 2 S, each Cu shares corners with 8 Cu (Cu–S/Se–Cu 104 to 113°) and 4 Si. Through its 2 Se and 2 S, Si shares corners with 12 Cu.", "The relaxed crystal is itself among the listed phases, one built by analogy with a form of Cu₃GeSe₂S₂.", "No lower state came from starting with parallel or opposed spins. The first, coarse run had moments, which died in the relaxation."]}, "run_times": {"relaxation_and_ground_state": ["The learned potential PET-MAD, first guess at the structure, which DFT may not use (8 atoms): 13 s on 4 vCPUs (AMD EPYC).", "r²SCAN single point, 8 runs (8 atoms): from 13 s (200 k-points, light settings) to 23 s (200 k-points, spin-polarised, light settings) on 4 vCPUs (AMD EPYC), summing to 2.4 min.", "r²SCAN single point, 5 runs: from 13 s (16 atoms, 120 k-points, spin-polarised, light settings) to 16 s (8 atoms, 600 k-points) on 16 vCPUs (AMD EPYC), summing to 72 s.", "r²SCAN relaxation, 2 runs (8 atoms, 245 k-points, spin-polarised, 5 steps): 22 to 23 s each on 16 vCPUs (AMD EPYC).", "r²SCAN single point with band energies (8 atoms, 288 k-points, bands at 468 k-points): 26 s on 16 vCPUs (AMD EPYC).", "Together these used 48 vCPU-minutes."]}}